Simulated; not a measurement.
{"formula": "SnVSe2", "space_group": "P-6m2", "property": "Bader charges", "method": {"name": "r²SCAN, with Bader's analysis of the density", "program": "our DFT code", "known_error": "In our tests on over 100 crystals, our DFT code's and VASP's mean charges of an element differed by 0.01 e in the median, and by about 0.3 e at most, in perchlorates, where our DFT code's match a calculation with all the electrons."}, "notes": ["A Bader charge is not an oxidation state: in a salt it's usually smaller, and in an alloy it also counts how the atoms share the space.", "Our own script averages the atoms' charges, and gives any maximum of the density on a bond between two like atoms of a non-metal or metalloid to those atoms.", "Electrons between the atoms, as in an electride, count as an atom's unless the density has a maximum there.", "The values leave out spin–orbit coupling.", "The remaining notes are on the crystal's structure and ground state.", "Without a U, r²SCAN can turn an insulating sulfide or selenide with moments into a metal, as r²SCAN did GaV₄S₈ in our tests, though most such metals had no gap in HSE06 either.", "r²SCAN can give a metal moments that are too large, or that the real one lacks, and can choose the wrong order."], "caution": "The crystal's structure or ground state is in some doubt; see the notes after the results.", "values": {"mean_charges_e": {"Sn": 0.35, "V": 1.32, "Se": -0.84}, "mean_basin_volumes_Å3": {"Sn": 29.3, "V": 10.2, "Se": 25.4}}, "structure": {"cell": {"a": 3.409, "c": 8.969}, "sites": [["Sn", "1a", 0, 0, 0], ["V", "1d", "1/3", "2/3", 0.5], ["Se", "2g", 0, 0, 0.3284]], "relaxed_in": "r²SCAN", "starting_structure": "a calculated one from the Alexandria database"}, "ground_state": {"method": "r²SCAN", "program": "our DFT code", "energy_above_hull_meV_per_atom": 134, "magnetic_order": "antiferromagnetic"}, "notes_on_the_results": {"notes": ["The remaining notes are on the crystal's structure and ground state.", "In its magnetic order, a distortion strains the crystal by up to 0.9% and shifts atoms by up to 0.03 Å, which is averaged out in the structure that is given."]}, "run_times": {"this_property": ["Our DFT code, r²SCAN single point with Bader charges (8 atoms, 1,600 k-points, spin-polarised): 2.1 min on 16 vCPUs (AMD EPYC)."]}}